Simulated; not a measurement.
{"material": "amorphous Hf₅₅Mg₄₀La₅ oxide", "nominal_atomic_percent": {"Hf": 21.36, "La": 1.94, "Mg": 15.53, "O": 61.17}, "how_its_cells_were_made": "The learned potential PET-MAD-S 1.6 cooled 6 melts of about 100 atoms (starting temperature 4300 to 4500 K) at 96 to 99 K/ps, with its pressure corrected to DFT's, to 45% of their starting temperature, and then to 300 K in a few ps. VASP, in r²SCAN+rVV10 without spin, then relaxed each glass's atoms and volume at 0 K. Springs kept the hot anions from pairing. So fast a quench leaves more disorder than a real glass has, and the composition may really crystallise or unmix.", "cells": 6, "density": {"method": "The volume that VASP's r²SCAN+rVV10 gave after the learned potential's quench.", "known_error": "It was 4% from the measured density (root mean square) in 45 oxide glasses and dense films.", "g_per_cm3": 7.32}, "thermal_conductivity": {"method": "Calculated by the harmonic theory of Allen and Feldman, in r²SCAN+rVV10 without spin, by our plane-wave PAW DFT code. That relaxed each cell's atoms again at its volume, to 0.003 eV/Å, and found its force constants by perturbation theory, at 500 eV and Γ. They were interpolated to 4×4×4 wavevectors, with the long-ranged forces of the Born charges. A mode's diffusivity sums its couplings to the others by the heat flux, and we gave that sum's delta function a Gaussian's standard deviation of 1.1 to 1.2 meV, which is four spacings of the lower half of the modes. The modes have Bose–Einstein statistics, and the structure is frozen at every temperature. Anharmonicity, the long free paths of sound waves, any electrons' heat and a film's interfaces are left out.", "known_error": "It usually reads low, and it failed its check on films. For about 55 bulk oxide glasses at room temperature, it gave a median 0.8 of the measured value, and 0.65 to 1.1 for eight in ten. About a quarter of those were measured as diffusivities, which we multiplied by our own heat capacities. For 19 oxide and nitride films the median was 0.8 too, but that range was 0.5 to 1.6, and it predicted the changes between one laboratory's films no better than assuming none. In–Zn and In–Ga–Zn oxides read 0.45 to 0.75, and no oxide of Hf or Zr could be checked. Other temperatures are nearly unchecked, and the cold values can be much lower still, as Si₃N₄'s was at 100 K.", "numerical_tests": "In tests on three to fourteen oxide cells each, other k-points, a higher cutoff or HSE06 moved the value at 300 K by under 2%. Twice the atoms moved Al₂O₃'s by 2%, and SiO₂'s by −1 ± 8%. VASP's force constants, with our own sum, agreed within 3% in two cells.", "cautions": ["Some of these results are doubtful; see the notes after them."], "at_300_k_w_per_m_k": 0.838, "its_standard_error_over_the_cells": 0.02, "by_cell_at_300_k_w_per_m_k": {"1": 0.858, "2": 0.907, "3": 0.799, "4": 0.765, "5": 0.824, "6": 0.874}, "thermal_diffusivity_at_300_k_mm2_per_s": 0.329, "by_temperature_w_per_m_k": {"100 K": 0.395, "150 K": 0.561, "200 K": 0.686, "250 K": 0.775, "300 K": 0.838, "400 K": 0.915, "500 K": 0.957, "600 K": 0.982}, "notes_on_the_results": {"cautions": ["In cell 1, some interpolated modes away from Γ are imaginary, and are left out."]}}, "minimum_thermal_conductivity": {"method": "Cahill and Pohl's formula, for comparison, with the speeds of sound from Voigt's averages of VASP's r²SCAN+rVV10 elastic constants. For those a learned potential proposed how the ions follow a strain.", "known_error": "For about 75 oxides and nitrides, the value at 300 K was a median 1.0 times the measured one, and 0.7 to 1.6 for eight in ten. Such cells' Young's moduli average about a fifth under the measured ones, so the speeds are probably a tenth low.", "longitudinal_and_transverse_speeds_km_per_s": [4.97, 2.61], "at_300_k_w_per_m_k": 0.95, "at_high_temperature_w_per_m_k": 1.1}, "thermodynamics": {"method": "Our harmonic sums over the same r²SCAN+rVV10 modes of our DFT code, at constant volume.", "known_error": "They weren't checked against measurements. They leave out anharmonicity, expansion, the glass transition and the configurational entropy.", "heat_capacity_j_per_g_k": {"100 K": 0.138, "150 K": 0.213, "200 K": 0.272, "250 K": 0.316, "300 K": 0.348, "400 K": 0.388, "500 K": 0.41, "600 K": 0.424}, "vibrational_entropy_at_300_k_j_per_k_and_mole_of_atoms": 19.6, "zero_point_energy_mev_per_atom": 67.7}, "vibrations": {"method": "Our sums over the same harmonic r²SCAN+rVV10 modes and Allen–Feldman diffusivities of our DFT code, with the cells pooled. A participation ratio is 1 where all atoms share a mode's energy equally.", "known_error": "They weren't checked against measurements. In four cells of various glasses, VASP's wavenumbers agreed within about 5 cm⁻¹ (root mean square). So small a cell describes the lowest band poorly, and overstates a localised mode's participation ratio.", "columns": ["per cent of the modes", "their mean diffusivity in mm²/s", "per cent of the conductivity at 300 K", "their mean participation ratio at Γ", "per cent of the infrared intensity at Γ, by the Born charges of every cell"], "by_wavenumber_per_cm": {"0 to 50": [1.6, 0.922, 5.9, 0.2, 0.1], "50 to 100": [7.4, 0.492, 14.3, 0.21, 1.0], "100 to 150": [9.2, 0.371, 13.3, 0.24, 2.0], "150 to 200": [8.1, 0.303, 9.3, 0.31, 3.5], "200 to 250": [7.4, 0.279, 7.5, 0.36, 6.6], "250 to 300": [7.6, 0.293, 7.7, 0.37, 10.1], "300 to 350": [8.3, 0.319, 8.7, 0.39, 12.3], "350 to 400": [8.4, 0.321, 8.3, 0.39, 14.3], "400 to 450": [7.6, 0.314, 6.9, 0.37, 12.0], "450 to 500": [7.6, 0.281, 5.7, 0.34, 11.6], "500 to 550": [6.8, 0.267, 4.4, 0.31, 8.9], "550 to 600": [6.0, 0.243, 3.2, 0.29, 7.1], "600 to 650": [4.6, 0.227, 2.1, 0.23, 5.0], "650 to 700": [3.0, 0.228, 1.2, 0.21, 1.8], "700 to 750": [3.2, 0.203, 1.0, 0.19, 1.5], "750 to 800": [2.3, 0.146, 0.5, 0.11, 1.4], "800 to 850": [0.8, 0.046, 0.0, 0.06, 0.6], "850 to 900": [0.2, 0.019, 0.0, 0.02, 0.2]}}, "dielectric_response": {"method": "Perturbation theory in r²SCAN+rVV10 by our DFT code, on a shifted 2×2×2 mesh, with the ions' part from the harmonic modes at Γ. One soft mode can dominate that part in a cell, so these are medians over every cell.", "known_error": "These weren't themselves checked against measurements. In 356 oxide cells both constants were a median 2% above those of a method in VASP, whose static constant erred by about 25% against measured oxides. That one was 1.6 to 1.8 times too high for five of nine films with much La or Zr, and only 0.4 to 0.6 of the four highest measured constants, those of Nb₂O₅, SrTa₂O₆, LaLuO₃ and a bismuth borate.", "electronic_dielectric_constant": 3.87, "static_dielectric_constant": 18.4, "mean_born_charges_e": {"Hf": 4.78, "La": 4.2, "Mg": 2.09, "O": -2.34}}, "run_times": ["r²SCAN+rVV10 relaxation, perturbation theory with a field and Allen–Feldman sums in our DFT code, 6 runs (98 to 103 atoms): 577 to 899 s each on 16 vCPUs (AMD EPYC)."]}